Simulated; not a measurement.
{"formula": "RhPd4Pt4", "space_group": "I4/mmm", "property": "optical response and colour of a metal", "method": {"name": "r²SCAN", "program": "dft", "known_error": "In our tests on 21 metals, its reflectance near 633 nm missed the measured one by 4 percentage points in the median, but by 19 to 28 in copper, TiN and AuAl₂, and in an earlier test by 38 in VN."}, "notes": ["The spectrum is that of independent particles, without local fields or spin–orbit coupling. The free electrons' damping isn't calculated, but taken as 0.1 eV. The transitions between bands are smeared by 0.1 eV, and their lifetimes, which would smooth peaks and dips, are left out.", "A reflectance is a flat surface's at normal incidence, and the colour is that of its mirror reflection in daylight. They and ε are means over polarisations. The film is free-standing and has that mean ε, and the sunlight is AM1.5G. The sphere is far smaller than the wavelength, and a value for a range is a mean over photon energy.", "These are the figures of the magnetic order that is given, and can change much with that order. The plasma energy and colour can be far off if the moments are false.", "The lowest plasmon is taken as the first energy at which ε₁ rises through zero with an ε₂ under 2, or under 5 if that zero is sharp.", "The remaining notes are on the crystal's structure and ground state.", "The magnetic orders were compared without spin–orbit coupling, which is strong on Rh, and can change which is lowest.", "r²SCAN can give a metal moments that are too large, or that the real one lacks, and can choose the wrong order."], "structure": {"cell": {"a": 8.317, "c": 3.908}, "sites": [["Rh", "2a", 0, 0, 0], ["Pd", "8i", 0.3313, 0, 0], ["Pt", "8h", 0.3348, 0.3348, 0]], "relaxed_in": "r²SCAN", "starting_structure": "a calculated one from the Alexandria database"}, "values": {"unscreened_plasma_energy_of_free_electrons_eV": 6.31, "least_unscreened_plasma_energy_over_polarisations_eV": 6.2, "polarisation_of_plasmon_and_onset": "none, as they are those of the mean ε", "lowest_plasmon_eV": null, "interband_onset_eV": null, "reflectance_percent": {"450 nm": 69, "550 nm": 74, "633 nm": 76, "650 nm": 77}, "permittivity_at_633_nm": {"ε1": -22, "ε2": 22}, "interband_ε2": {"0.5 eV": 114, "0.75 eV": 70, "1 eV": 51, "1.25 eV": 39, "1.5 eV": 33, "2 eV": 21, "3 eV": 12, "5 eV": 4.4}, "plasmonic_quality_−ε1/ε2_at_633_nm": 0.98, "colour_CIELAB": {"L*": 89, "a*": 1, "b*": 4, "C*": 4}, "sunlight_absorbed_by_an_opaque_piece_percent": 22, "daylight_through_a_10_nm_film_percent": 18, "width_of_hyperbolic_range_eV": 0.0, "absorption_of_a_small_sphere_in_water_um2_per_um3": {"400 to 700 nm": 12, "700 to 1350 nm": 2.3}, "mean_interband_ε2_from_800_to_2500_nm": 56}, "ground_state": {"method": "r²SCAN", "program": "dft", "energy_above_hull_meV_per_atom": 23, "magnetic_order": "ferromagnetic"}, "notes_on_the_results": {"notes": ["The free electrons' plasma energy is 6.31 eV (6.2 across c and 6.5 along c). The mean ε₁ first rises through zero at 7.47 eV, but with an ε₂ of 2.8 that is too damped to count as a plasmon. With such a loss a zero counts only if its width is under a fifth of its energy, and this one's width is 6.98 eV. The mean ε has no plasmon up to 24 eV.", "The mean ε₂ of the transitions between bands is already over 1 at 0.3 eV, the lowest energy that is looked at, so no onset is given.", "The absorption of a small sphere of it in water has no strong, clear peak between 0.5 and 5 eV, but rises to 121 μm² per μm³ by 5 eV. The sphere's plasmon needs ε₁ near −3.5 and a small ε₂."]}, "run_times": {"this_property": ["r²SCAN single point with independent-particle optics (9 atoms, 648 k-points, 173 bands, k·p interpolation between the k-points, spin-polarised): 4.2 min on 4 vCPUs (AMD EPYC)."]}}